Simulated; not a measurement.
{"formula": "Pd2PtI6", "space_group": "C2/m", "property": "orbital make-up of the electronic states", "method": {"name": "r²SCAN+rVV10, with Löwdin's projections of the states", "program": "our DFT code", "known_error": "In our tests on 61 crystals, our DFT code and VASP agreed within 0.05 eV on a centre and 1 point on a share nine times in ten, but another choice of orbitals often changes a share by 10 to 60% of itself, and typically moves a centre by 0.1 eV, or by 0.3 for an early metal's d and 0.7 for a metal's p."}, "notes": ["Our DFT code projects the states on free atoms' orbitals, made orthogonal by Löwdin's method, and our own script averages over energy, so counts and shares are approximate.", "A shell's centre is the mean energy of the middle 80% of its filled states, over all its element's atoms, and its marks are the means around their 10% and 90% points. Its count includes its share of the bonds, so a formally empty shell has one too.", "Energies are from the valence-band top, and states are counted down to −12 eV, or −17 for I 5p. A shell may have gaps between its marks, so its centre is a mean and needn't be a level. Weight in a distant band can pull a mark far out, and the centre too.", "The shares of the highest filled and the lowest empty state are means over any states that are degenerate with them. Those within 0.3 eV can differ, since a flatter band nearby can outweigh that state.", "The rest of the states lies in shells that aren't named, such as most elements' outer s, or in no orbital, as between the atoms. Most metals' empty p shells aren't projected on, so their neighbours' counts and shares take in part of that weight.", "These states are calculated without spin–orbit coupling, which would split I 5p and Pt 5d."], "caution": "The crystal's structure or ground state is in some doubt; see the notes after the results.", "structure": {"cell": {"a": 16.398, "b": 7.893, "c": 4.572, "beta": 100.34}, "sites": [["Pd", "4e", 0.25, 0.25, 0], ["Pt", "2a", 0, 0, 0], ["I", "4i", 0.2479, 0, 0.3808], ["I", "8j", 0.0882, 0.2437, 0.8253]], "relaxed_in": "r²SCAN+rVV10", "starting_structure": "a calculated one from the Alexandria database"}, "values": {"filled_shells": {"Pd 4d": {"electrons_per_atom": 9.1, "centre_eV": -2.48, "lower_mark_eV": -4.6, "upper_mark_eV": -1.0}, "Pt 5d": {"electrons_per_atom": 8.9, "centre_eV": -2.21, "lower_mark_eV": -4.7, "upper_mark_eV": -0.7}, "I 5p": {"electrons_per_atom": 5.1, "centre_eV": -2.77, "lower_mark_eV": -5.1, "upper_mark_eV": -0.7}}, "shares_within_0.3_eV_of_the_valence_band_top_percent": {"I 5p": 71, "Pd 4d": 17, "Pt 5d": 11, "the rest": 1}, "shares_within_0.3_eV_of_the_conduction_band_bottom_percent": {"I 5p": 56, "Pd 4d": 29, "Pt 5d": 8, "the rest": 7}, "shares_of_the_highest_filled_state_percent": {"I 5p": 77, "Pd 4d": 16, "Pt 5d": 6}, "shares_of_the_lowest_empty_state_percent": {"I 5p": 57, "Pd 4d": 28, "Pt 5d": 8, "the rest": 7}}, "ground_state": {"method": "r²SCAN+rVV10", "program": "our DFT code", "energy_above_hull_meV_per_atom": 49, "magnetic_order": "none"}, "notes_on_the_results": {"notes": ["The remaining notes are on the crystal's structure and ground state.", "The crystal's relaxation moved far from the starting structure.", "In r²SCAN+rVV10, a gap as narrow as this crystal's is often half the real one, or less."]}, "run_times": {"this_property": ["Our DFT code, r²SCAN+rVV10 single point with density of states (9 atoms, 112 k-points, 832-point k-mesh for the density of states): 56 s on 16 vCPUs (Intel Xeon)."]}}